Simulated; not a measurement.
{"formula": "Sc8Fe2Pd", "space_group": "C2/m", "property": "electric field gradients and quadrupole couplings", "method": {"name": "r²SCAN", "program": "our DFT code", "known_error": "In our tests on 74 crystals, none a known magnet or with a U, 83 quadrupole couplings lay typically 10% from the measured ones, but small ones can be far off, and in four salts with nearly degenerate d orbitals Fe's Mössbauer splittings were mostly 1.6 to 3 times too large."}, "notes": ["The gradients are for atoms at rest. Vzz is the tensor's principal value of largest size. A coupling is the size of eQVzz/h, for the isotope's tabulated quadrupole moment Q (Stone, IAEA, INDC(NDS)-0833, 2021). A site's number counts its element's sites in the structure's order.", "The gradient at Pd is what is left of large parts that cancel. In our repeats of gradients over 0.3 × 10²¹ V/m² that passed our other checks, our DFT code's and VASP's sizes differed by over a quarter at 3 of 36 sites of Pd and 12 of 55 of Pt.", "The gradients are those of the magnetic state, whose order, uneven filling of the orbitals or slight distortion can give a site a gradient or an asymmetry that the structure's symmetry forbids. Where it makes a site's atoms differ, the largest is given. An NQR line leaves out the hyperfine field of that order, which would split it.", "The remaining notes are on the crystal's structure and ground state.", "r²SCAN puts the magnetic metals Cr, Fe and Co too low in energy beside many of their compounds, so one that has been made can seem unstable, most of all where that element is among its competing phases.", "r²SCAN can give a metal moments that are too large, or that the real one lacks, and can choose the wrong order."], "caution": "Some of these results are doubtful; see the notes after them.", "values": {"sites": {"Sc1": {"Vzz_1e21_V_per_m2": -3.36, "asymmetry": 0.75, "Vzz_axis": "along c", "isotope": "45Sc", "quadrupole_coupling_size_MHz": 17.9, "highest_NQR_line_MHz": 3.6}, "Sc2": {"Vzz_1e21_V_per_m2": 3.08, "asymmetry": 0.54, "Vzz_axis": "at 71° to its shortest bond (to Fe)", "isotope": "45Sc", "quadrupole_coupling_size_MHz": 16.4, "highest_NQR_line_MHz": 3.41}, "Sc3": {"Vzz_1e21_V_per_m2": 2.88, "asymmetry": 0.92, "Vzz_axis": "at 76° to its shortest bond (to Fe)", "isotope": "45Sc", "quadrupole_coupling_size_MHz": 15.3, "highest_NQR_line_MHz": 2.99}, "Fe": {"Vzz_1e21_V_per_m2": 1.07, "asymmetry": 0.28}, "Pd": {"Vzz_1e21_V_per_m2": 21.2, "asymmetry": 0.53, "isotope": "105Pd", "quadrupole_coupling_size_MHz": 338, "highest_NQR_line_MHz": 96.6}}}, "structure": {"cell": {"a": 7.975, "b": 11.817, "c": 5.104, "beta": 107.2}, "sites": [["Sc", "4g", 0, 0.2227, 0], ["Sc", "4i", 0.3734, 0, 0.1945], ["Sc", "8j", 0.2025, 0.1308, 0.5981], ["Fe", "4h", 0, 0.312, 0.5], ["Pd", "2a", 0, 0, 0]], "relaxed_in": "r²SCAN", "starting_structure": "a calculated one from the Alexandria database"}, "ground_state": {"method": "r²SCAN", "program": "our DFT code", "energy_above_hull_meV_per_atom": 156, "magnetic_order": "antiferromagnetic"}, "notes_on_the_results": {"notes": ["At Fe and Pd, a coarser mesh of k-points may change the gradient by up to a quarter, or by 0.04 × 10²¹ V/m² where it is small.", "Where the asymmetry is near 1, Vzz's sign and axis say little."]}, "run_times": {"this_property": ["Our DFT code, r²SCAN single point with electric field gradients, 2 runs (22 atoms, spin-polarised): 3.9 min (245 k-points) and 5.7 min (441 k-points) on 16 vCPUs (Intel Xeon)."]}}